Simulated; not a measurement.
{"formula": "CoZrBr6", "space_group": "C2/c", "property": "band gap", "method": {"name": "HSE06, without phonons or spin–orbit coupling", "program": "dft", "known_error": "In our tests on 44 magnetic insulators of 3d metals, HSE06 missed the measured gap, mostly an edge of absorption, by 0.7 eV on average, and was usually too wide."}, "notes": ["HSE06's band edges were sought on its k-mesh, at points where the ground state's bands lie at or near their edges, and where its own levels pointed to a narrower gap. So a place that symmetry doesn't fix is usually taken from those bands, and is only rough.", "Excitations within a partly filled d shell can absorb light far below this gap.", "Coordinates of k are in the reciprocal axes of the conventional cell.", "The remaining notes are on the crystal's structure and ground state.", "The crystal's structure is within 0.1 Å of space group P-31c.", "r²SCAN+U+rVV10 can choose the wrong magnetic order, or give one to a crystal that really has none.", "With a U, an order of the d orbitals can distort a crystal far more than it really does."], "values": {"band_gap_eV": 3.5, "gap_type": "indirect", "valence_top_at": "near k = (0.14, 0.39, 0.15)", "conduction_bottom_at": "near k = (0.17, 1, −0.5)", "least_direct_gap_eV": 3.53, "least_direct_gap_at": "near k = (0.28, 1, −0.42)", "sizes_of_the_largest_moments_within_atomic_spheres_μB": {"Co": 2.68}}, "structure": {"cell": {"a": 6.543, "b": 11.38, "c": 12.472, "beta": 90.32}, "sites": [["Co", "4e", 0, 0.0014, 0.25], ["Zr", "4e", 0, 0.3335, 0.25], ["Br", "8f", 0.1494, 0.1659, 0.3725], ["Br", "8f", 0.1716, 0.1582, 0.8705], ["Br", "8f", 0.1775, 0.4938, 0.3713]], "relaxed_in": "r²SCAN+U+rVV10 (U = 2.3 eV on Co)", "starting_structure": "a calculated one, made by putting other elements into a structure from the Materials Project or the Crystallography Open Database and relaxing it with the learned potential PET-OMat"}, "ground_state": {"method": "r²SCAN+U+rVV10", "program": "dft", "energy_above_hull_meV_per_atom": 3, "band_gap_eV": 2.69, "magnetic_order": "antiferromagnetic"}, "notes_on_the_results": {"notes": ["The remaining notes are on the crystal's structure and ground state.", "The crystal's relaxation began in space group P-31c with 16 atoms in the primitive cell, and didn't keep that symmetry."]}, "run_times": {"this_property": ["HSE06 single point with band energies (16 atoms, 24 k-points, bands at 6 k-points, spin-polarised): 97 s on 16 vCPUs (Intel Xeon)."]}}